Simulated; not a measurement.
{"formula": "As2TeSe2", "space_group": "C2/m", "property": "point defect", "of": {"defect": "Ge on As's site", "site": ["As", "4i", 0.2952, 0, 0.8632]}, "method": {"name": "r²SCAN+rVV10 supercell at one k-point, searched from several starting structures in PBEsol, corrected for its size, and set against HSE06's band edges, with the energies from a larger supercell of 100 atoms at four k-points", "program": "VASP 6.6.1, with our DFT code for the band edges and the permittivity, and pydefect 0.10.1 for the correction", "known_error": "Twenty donors' levels were 0.15 eV from measured ones on average, but the seven deeper than 0.1 eV were 0.4 off and the worst 1.4; formation energies were 0.5 eV off for Schottky and Frenkel pairs, nearly all in halides, and a like calculation of neutral oxygen vacancies was 0.8 eV off; those tests had no larger supercell."}, "notes": ["The remaining notes are on the crystal's structure and ground state.", "Without spin–orbit coupling, a narrow gap in r²SCAN+rVV10 of a compound of Sb, Te, Hg or Tl can be too wide as well as too narrow."], "caution": "Some of these results are doubtful; see the notes after them.", "values": {"host_band_gap_eV": 1.0, "stable_charges": [1, 0, -1], "transition_levels": [{"charges": "+1/0", "above_valence_band_eV": 0.3, "below_conduction_band_eV": 0.7}, {"charges": "0/-1", "above_valence_band_eV": 0.39, "below_conduction_band_eV": 0.61}], "formation_energy_with_fermi_level_at_valence_band_top_eV": {"+1": 0.23, "0": 0.53, "-1": 0.93}, "formation_energy_with_fermi_level_in_mid_gap_eV": 0.43, "growth_for_these_energies": {"favours_the_defect": "most", "chemical_potentials_from_elements_at_0_K_eV": {"Ge": -0.45, "As": 0.0}, "in_equilibrium_with": ["elemental As", "solid As₂Se₃ from the Materials Project", "solid GeSe₂ from the Materials Project"]}, "unpaired_electrons": {"+1": 0, "0": 1, "-1": 0}}, "structure": {"cell": {"a": 14.327, "b": 3.842, "c": 9.507, "beta": 94.86}, "sites": [["As", "4i", 0.1178, 0, 0.4333], ["As", "4i", 0.2952, 0, 0.8632], ["Te", "4i", 0.4738, 0, 0.7213], ["Se", "4i", 0.1373, 0, 0.9653], ["Se", "4i", 0.2662, 0, 0.3298]], "relaxed_in": "r²SCAN+rVV10", "starting_structure": "a calculated one, made by putting other elements into a structure from the Materials Project or the Crystallography Open Database and relaxing it with the learned potential PET-OMat"}, "ground_state": {"method": "r²SCAN+rVV10", "program": "our DFT code", "energy_above_hull_meV_per_atom": 2, "magnetic_order": "none"}, "notes_on_the_results": {"notes": ["Charges from +1 to −1 were calculated, in a supercell of 50 atoms whose images lie 9.5 Å apart. There, at one mean-value k-point, away from Γ, VASP relaxed ten defect structures with PBEsol, and then, with r²SCAN+rVV10, the best at each charge that the defect held. A relaxation stops, often at its first step in the second functional, once it is predicted to gain under 4 meV more in the first or 8 meV in the second, and that gain is counted. One that runs out of steps may have up to 50 meV left. The size correction (after Kumagai and Oba) uses a static permittivity of 16 to 173 by axis. Of two sites it is on the one that is lowest at a charge of −1, by 0.07 eV in PBEsol. Its other charges were started only there, and on another site its levels may differ.", "Aligned by the mean electrostatic potential, HSE06's valence-band top lies 0.13 eV below r²SCAN+rVV10's, and its conduction-band bottom 0.15 eV above r²SCAN+rVV10's, whose gap is 0.71 eV with the supercell's settings. These values leave out spin–orbit coupling, which narrows the ground state's gap by 0.06 eV. Unless it is said below, a deep level stays put while those edges move, so its depth changes by that edge's shift.", "With r²SCAN+rVV10, VASP also relaxed the states that the first supercell counted, and that come within 1 eV of being stable, in a larger supercell, of 100 atoms whose images lie 14.3 Å apart, and corrected them likewise. That changed their energies by +0.09 eV at +1, +0.06 eV at 0 and +0.05 eV at −1. Those relaxations had one k-point, and the energies are from a last single point on a shifted 2×2×2 mesh, which is four k-points. In the first supercell the perfect crystal's atoms relaxed by 0.18 Å (root mean square) from the structure that gives its band edges, and in the larger by only 0.01 Å. So the first move is taken to be an artefact of that cell's one k-point, and those changes include undoing it. The search for the defect's site and structures, and for the charges that it holds, was made in the first cell, so a lower site or state may have been missed, and the bond lengths that are given here are rough. The results include those changes, while the structures and the energy of any state that wasn't run there are the first cell's. Counting from the valence-band top, the first cell alone gave (+1/0) at 0.34 eV; (0/−1) at 0.39 eV.", "At a charge of −1, it has 5 Se at 2.60 to 2.76 Å and 1 Te at 3.00 Å, where As had 5 Se at 2.54 to 2.75 Å and 1 Te at 2.99 Å. At a charge of 0, with one unpaired electron and 55% of the atoms' spin on one Ge, one Te and two Se, it has 5 Se at 2.52 to 2.69 Å and 1 Te at 2.98 Å, where As had 5 Se at 2.54 to 2.75 Å and 1 Te at 2.99 Å. At a charge of +1, it has 5 Se at 2.48 to 2.61 Å and 1 Te at 2.97 Å, where As had 5 Se at 2.54 to 2.75 Å and 1 Te at 2.99 Å.", "These energies put the crystal 2 meV per atom above its competing phases of other formulas, which is within the functional's error, so it is taken as level with them, which narrows the chemical potentials' range or fixes them.", "No figures are given for its capture of an electron at a charge of 0, since the atoms' relaxation between the two charges was calculated only in the first supercell, whose k-point can distort them falsely.", "With the Fermi level less than 0.07 eV below the conduction-band bottom its energy is below zero, so it would form until it had pushed the Fermi level back.", "The charge 0 is stable by only 0.04 eV, which is within this method's error, so it may not be stable at all. Only the nearest neighbours are listed, so longer bonds may be left out."]}, "run_times": {"this_property": ["Our DFT code, r²SCAN single point, 2 runs (10 atoms): 8 s (40 k-points) and 13 s (144 k-points) on 4 vCPUs (AMD EPYC).", "Our DFT code, r²SCAN single point with band energies (10 atoms, 108 k-points, bands at 158 k-points): 12 s on 16 vCPUs (AMD EPYC).", "Our DFT code, r²SCAN single point with band energies, 4 runs (10 atoms): from 11 s (108 k-points, bands at 11 k-points) to 17 s (80 k-points, bands at 4 k-points) on 4 vCPUs (AMD EPYC), summing to 56 s.", "Our DFT code, HSE06 single point with band energies (10 atoms, 60 k-points, bands at 8 k-points): 3.5 min on 16 vCPUs (AMD EPYC).", "Our DFT code, r²SCAN DFPT Γ-point phonons, permittivity and Born charges with their ground state (10 atoms, 108 k-points, further k-points of its own for the field's response): 2.0 min on 16 vCPUs (AMD EPYC).", "Our DFT code, r²SCAN DFPT Γ-point phonons with their ground state (10 atoms, 432 k-points): 2.4 min on 16 vCPUs (AMD EPYC).", "pydefect, finite-size charge corrections, 13 runs: 2 to 4 s each on 4 vCPUs (Intel Xeon), summing to 36 s.", "Its runs, timed or not, include those on the perfect crystal, and any on an element, but not those behind its hull of competing phases."]}}